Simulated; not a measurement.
{"formula": "MgScZr2N4", "space_group": "Imma", "property": "plasma frequency and Fermi velocity", "method": {"name": "r²SCAN", "program": "The DFT code and BoltzTraP2 26.3.1", "known_error": "In our tests on 28 metals, its plasma frequencies missed the measured ones by 13% in the median and were mostly too high, most of all in the magnets Fe and FeSn, at 1.7 and 2.6 times the measured."}, "notes": ["BoltzTraP2 interpolated the bands from 476 irreducible k-points. The sums over the Fermi surface are at 300 K, without spin–orbit coupling. The plasma frequency is Drude's, unscreened. All electrons are taken to have one mean free path λ, which isn't calculated. Correlations that make electrons heavier are left out."], "values": {"plasma_frequency_eV": 4.78, "rms_fermi_velocity_1e5_m_per_s": 8.04, "resistivity_times_mean_free_path_1e-16_ohm_m2": 17.4, "lowest_plasma_frequency_eV": 4.49, "highest_plasma_frequency_eV": 4.97, "resistivity_times_mean_free_path_along_best_axis_1e-16_ohm_m2": 16.4, "resistivity_times_mean_free_path_along_worst_axis_1e-16_ohm_m2": 19.1}, "structure": {"cell": {"a": 6.386, "b": 6.409, "c": 9.051}, "sites": [["Mg", "4a", 0, 0, 0], ["Sc", "4c", 0.25, 0.25, 0.25], ["Zr", "4b", 0, 0, 0.5], ["Zr", "4d", 0.25, 0.25, 0.75], ["N", "8h", 0, -0.001, 0.2515], ["N", "8i", 0.2451, 0.25, 0.5014]], "relaxed_in": "r²SCAN", "starting_structure": "a calculated one from the Alexandria database"}, "ground_state": {"method": "r²SCAN", "program": "dft", "energy_above_hull_meV_per_atom": 17, "magnetic_order": "none"}, "notes_on_the_results": {"notes": ["The plasma frequency is 4.97 eV along b, 4.87 along a and 4.49 along c, with a root mean square of 4.78. On their own k-mesh, these sums have 0.16 states per eV and atom at the Fermi level.", "The resistivity times λ is 16.4 × 10⁻¹⁶ Ω m² along b, 16.8 along a and 19.1 along c, with a harmonic mean of 17.4."]}, "run_times": {"this_property": ["r²SCAN single point with band energies, 5 runs (16 atoms, 6×6×6 k-mesh): from 8 s (bands at 74 k-points) to 20 s (bands at 476 k-points) on 16 vCPUs (AMD EPYC), summing to 79 s.", "BoltzTraP2, band interpolation and Boltzmann transport, 3 runs (16 atoms, 3 bands): from 6 s (74 irreducible k-points) to 6 s (476 irreducible k-points) on 4 vCPUs (AMD EPYC), summing to 18 s.", "Together these used 22 vCPU-minutes."]}}